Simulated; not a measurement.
{"formula": "BaLaMg6", "space_group": "Amm2", "property": "relaxed structure and formation energy", "method": {"name": "r²SCAN", "program": "dft", "known_error": "On alloys and other crystals with few anions or none in our tests, it missed measured formation enthalpies by 0.05 eV per atom and volumes by 1.5% on average. Its competing phases and elements may have used any of our builds. Put on one zero, their energies agreed within 0.13 meV per atom in nine of ten, but about one magnetic run in fifty ended in another state."}, "notes": ["DFT took every step of the relaxation. No distortion of lower symmetry was looked for, except any that an order of spins or orbitals brings, so the crystal may be unstable against one.", "The hull is built from a list of measured and predicted phases of these elements, in the same method. Most of those were relaxed by a learned potential and then loosely by DFT, which in a few left the potential's cell as it was.", "The states at the Fermi level are averaged over about 0.1 eV.", "A label such as Mg1 counts that element's sites, in the structure's order.", "The formation energy is relative to bcc Ba, double hcp La and hcp Mg.", "The relaxed crystal is itself among the listed phases, one from the Materials Project."], "caution": "Some of these results are doubtful; see the notes after them.", "structure": {"cell": {"a": 5.317, "b": 7.493, "c": 12.075}, "sites": [["Ba", "2a", 0, 0, 0], ["La", "2b", 0.5, 0, 0.3019], ["Mg", "2a", 0, 0, 0.482], ["Mg", "2b", 0.5, 0, 0.8032], ["Mg", "4d", 0, 0.2183, 0.7377], ["Mg", "4e", 0.5, 0.2067, 0.5649]], "relaxed_in": "r²SCAN", "before_relaxation": {"source": "a calculated one from the Materials Project", "space_group": "Amm2", "cell": {"a": 5.354, "b": 7.444, "c": 11.978}, "sites": [["Ba", "2a", 0, 0, 0], ["La", "2b", 0.5, 0, 0.3048], ["Mg", "2a", 0, 0, 0.4839], ["Mg", "2b", 0.5, 0, 0.8032], ["Mg", "4d", 0, 0.2251, 0.7418], ["Mg", "4e", 0.5, 0.2116, 0.5649]]}}, "values": {"formation_energy_eV_per_atom": -0.004, "energy_above_hull_meV_per_atom": 116, "cohesive_energy_eV_per_atom": 2.03, "band_gap_eV": 0.0, "states_at_fermi_level_per_eV_per_atom": 1.07, "unenhanced_sommerfeld_coefficient_mJ_per_K2_per_mol_of_atoms": 2.52, "density_g_per_cm3": 2.91, "volume_Å3_per_atom": 30.07, "magnetic_order": "none", "dimensions_of_bonding": 3, "is_polar": true, "nearest_neighbours_Å": {"Mg–Mg": 3.1, "La–Mg": 3.43, "Ba–Mg": 3.54}, "neighbours": {"Ba": "12 Mg at 3.54 to 3.75 Å [anticuboctahedron]", "La": "12 Mg at 3.43 to 3.75 Å [anticuboctahedron]", "Mg1": "8 Mg (4 at 3.24, 2 at 3.49 and 2 at 3.63 Å), 2 La at 3.43 Å and 2 Ba at 3.75 Å [anticuboctahedron]", "Mg2": "6 Mg (4 at 3.22 and 2 at 3.27 Å), 2 Ba at 3.57 Å and 2 La at 3.75 Å", "Mg3": "7 Mg at 3.22 to 3.63 Å, 2 La at 3.48 Å and 2 Ba at 3.56 and 3.57 Å", "Mg4": "6 Mg at 3.10 to 3.38 Å, 2 La at 3.53 and 3.61 Å and 2 Ba at 3.54 Å"}, "lowest_mixture_of_other_formulas": [{"formula": "LaMg3", "space_group": "Fm-3m", "share_of_atoms": 0.5, "formation_energy_eV_per_atom": -0.152, "structure_is_from": "the Materials Project"}, {"formula": "Ba6Mg23", "space_group": "Fm-3m", "share_of_atoms": 0.33, "formation_energy_eV_per_atom": -0.084, "structure_is_from": "the Materials Project"}, {"formula": "BaMg2", "space_group": "P6_3/mmc", "share_of_atoms": 0.171, "formation_energy_eV_per_atom": -0.097, "structure_is_from": "the Materials Project"}], "energy_above_that_mixture_meV_per_atom": 116}, "notes_on_the_results": {"notes": ["Started from a learned potential's guess instead, DFT relaxes the crystal into another form, which isn't clearly lower.", "Learned potentials relaxed some other structures of this formula and put them higher, and DFT didn't calculate them, so one may still be lower.", "No moments survive from a start with parallel spins."]}, "run_times": {"relaxation_and_ground_state": ["The learned potential PET-MAD, first guess at the structure, which DFT may not use (8 atoms): 13 s on 4 vCPUs (Intel Xeon).", "r²SCAN single point, 8 runs (8 atoms): from 23 s (48 k-points, spin-polarised) to 56 s (175 k-points, spin-polarised, light settings) on 4 vCPUs, summing to 5.3 min.", "r²SCAN relaxation, 5 runs (8 atoms): from 7 s (150 k-points, 4 steps) to 63 s (160 k-points, spin-polarised, 12 steps) on 16 vCPUs (AMD EPYC), summing to 2.5 min.", "r²SCAN single point with band energies (8 atoms, 192 k-points, bands at 166 k-points): 22 s on 16 vCPUs (Intel Xeon).", "Together these used 69 vCPU-minutes."]}}